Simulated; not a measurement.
{"formula": "Sb4Te2S", "space_group": "R-3m", "property": "Mössbauer parameters", "of": {"nucleus": "121Sb"}, "method": {"name": "r²SCAN+rVV10", "program": "dft", "known_error": "These runs use's own PAW data, which differ from the ground state's."}, "notes": ["The parameters are for atoms at rest. Velocities are for the γ ray of 37.13 keV. The coupling is eQVzz, for the ground level's tabulated quadrupole moment Q of −543 mb (Stone, IAEA, INDC(NDS)-0833, 2021). A site's number counts its element's sites in the structure's order.", "Spin–orbit coupling is left out, which can move the gradients at and beside Sb and Te. In our tests it moved some heavy elements' by next to nothing, and Bi's in Bi₂Se₃ by over half.", "The remaining notes are on the crystal's structure and ground state.", "The ground state's two gaps alone don't show whether spin–orbit coupling has inverted the bands."], "caution": "The crystal's structure or ground state is in some doubt; see the notes after the results.", "values": {"sites": {"Sb1": {"isomer_shift_mm_per_s": -2.78, "quadrupole_coupling_mm_per_s": 3.21, "Vzz_1e21_V_per_m2": -7.33, "asymmetry": 0, "Vzz_axis": "along c"}, "Sb2": {"isomer_shift_mm_per_s": -6.61, "quadrupole_coupling_mm_per_s": 0.77, "Vzz_1e21_V_per_m2": -1.75, "asymmetry": 0, "Vzz_axis": "along c"}}, "mean_isomer_shift_mm_per_s": -4.7}, "structure": {"cell": {"a": 4.193, "c": 41.945}, "sites": [["Sb", "6c", 0, 0, 0.1479], ["Sb", "6c", 0, 0, 0.2944], ["Te", "6c", 0, 0, 0.4135], ["S", "3a", 0, 0, 0]], "relaxed_in": "r²SCAN+rVV10", "starting_structure": "a calculated one, made by putting other elements into a structure from the Materials Project or the Crystallography Open Database and relaxing it with the learned potential PET-OMat"}, "ground_state": {"method": "r²SCAN+rVV10", "program": "dft", "energy_above_hull_meV_per_atom": 15, "magnetic_order": "none"}, "notes_on_the_results": {"notes": ["By Löwdin's projections in the DFT code, Sb1's valence shell holds 1.81 s and 3.15 p electrons, of which the p orbital along the axis of Vzz holds 1.13 electrons, and the two across it 1.01 each on average; Sb2's valence shell holds 1.93 s and 2.64 p electrons, of which the p orbital along the axis of Vzz holds 0.89 electrons, and the two across it 0.87 each on average. These counts move charge from anions to cations, so they compare only between sites with like neighbours, and to about 0.03 electron. In our tests an imbalance of under 0.2 electron followed the gradient poorly. In a few test crystals an s electron was worth about −19 mm/s of shift, and a p electron +1.", "The isomer shift is against InSb, from the density at the nucleus by a straight line that is fitted to the measured shifts of 16 sites. How well it ranks similar crystals hasn't been tested.", "The remaining notes are on the crystal's structure and ground state.", "The ground state's bands, in r²SCAN+rVV10, touch or overlap only slightly, and that functional can close a real gap."]}, "run_times": {"this_property": ["r²SCAN+rVV10 single point with electric field gradients (7 atoms, 2,000 k-points): 3.1 min on 4 vCPUs (Intel Xeon).", "r²SCAN+rVV10 single point with electric field gradients on a coarser k-mesh as a check (7 atoms, 1,024 k-points): 62 s on 4 vCPUs (Intel Xeon).", "r²SCAN+rVV10 single point (7 atoms, 196 k-points): 15 s on 4 vCPUs (AMD EPYC).", "Together these used 17 vCPU-minutes."]}}